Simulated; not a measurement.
{"film": "amorphous Ga–Zn oxide (Ga:Zn = 5:1)", "defect": "one H in an oxygen vacancy", "method": "Plane-wave PAW DFT in VASP 6.6.1, with the potentials In_d, Ga_d_GW, Zn, O and H, at 450 eV, in a periodic amorphous cell of about 72 metal atoms, made self-consistent at the one k-point (¼, ¼, ¼). Each run begins with a rough one in PBEsol, which in a charged cell gives a BRMIX warning, as it starts from neutral atoms. Every run is a single point at a structure that r²SCAN relaxed in our DFT code, in a cell that a learned potential had quenched. A defect's structure is a minimum from a search about one site. It needn't be the lowest there, nor its charge the stable one. The cell has one defect for about 100 O, and a uniform background cancels any charge. Its O are matched to the perfect film's by the least movement, which also names any vacant site, and a distance from the defect is from the nearest of that site and its H. r²SCAN and LAK are meta-GGAs, and HSE06 is a screened hybrid. A shift is a core electron's binding energy, as XPS sees it, less its element's mean in the perfect cell. An initial-state shift has no hole, and is that of the depth of r²SCAN's 1s level, for the metals too. A shift with the hole comes from the cost in total energy of taking an electron from one atom's O 1s, In 3d, Ga 2p or Zn 2p shell and out of the cell, while the valence electrons relax, without spin, and the atoms and the other core electrons are held. That cost less the 1s level's depth is set against its mean over eight O, or two atoms of that metal, drawn at random from the perfect cell, and the difference is added to the initial-state shift. A defect's cell is aligned with the perfect one on the levels of the half of the atoms that lie furthest from the defect. The atoms described are any hydroxyl's O, the nearest metal to any H on metal and, where electrons are trapped, the nearby metal or pair of metals whose spheres gain most s electrons in r²SCAN. Beside an H, those must also match the metals that hold the electrons in our DFT code. If that leaves no O or no metal, the most changed one is added, which is that within 4 Å whose 1s level the defect moves most, up or down. In, Ga and Zn count as bonded to O within 2.65, 2.35 and 2.5 Å, and to H within 2.45, 2.2 and 2.25, and H to O within 1.3.", "film's_making": "The film is modelled by 8 cubic, periodic and stoichiometric cells of 174 atoms, with no surface and no hydrogen of their own. A learned potential cooled each from a melt, at 10 K/ps from 1,900 to 700 K, at no pressure. r²SCAN relaxed the cells to zero pressure, though a cube keeps a shear stress of about 1 GPa, and aged them: it put a vacancy (neutral, and +2) or a proton at each O, or a hydride beside each metal atom, relaxed, undid that and relaxed again, and kept any form that was over 0.04 eV lower with no O–O or metal–metal bond. A wider search can still find lower ones. A sputtered or ALD film isn't made so, and its structure may differ.", "known_errors": "An initial-state shift can have the wrong sign beside a defect: in our first 450 or so defects, r²SCAN's hole added 0.4 to 1.0 eV at a hydroxyl, and took 0.3 to 1.0 eV from a metal with trapped electrons, 0.2 ± 0.1 from a hydride's metal and 0.1 ± 0.2 from an O beside a vacancy. Beside a charged defect that was alone, with no free carriers, the shifts would be roughly 0.2 eV higher for each positive charge and lower for each negative one, which can be 100% of them, and that isn't added. The few drawn atoms leave the zero of the shifts with a hole unsure by about 0.04 eV, or 8% of a shift of 0.5 eV. In five defects' cells, a cutoff of 600 eV or four k-points moved r²SCAN's shifts by at most 0.01 eV, or 2% of their mean size. Between gases, such shifts were within about 5% of those of PySCF with all electrons, though each metal had only two or three gases. No larger cell was tried, and no second code has repeated a film.", "lab_check": "Against hydroxyls' measured O 1s shifts in eight crystalline hydroxides and oxyhydroxides, r²SCAN's were 14% (0.16 eV) off on average, mostly too small, which passes our bar of 25%. LAK's and HSE06's were 12% off. In amorphous InGaZnO₄, ZnGa₂O₄ and ZnAl₂O₄, seven separations of O 1s from a metal's line, less the same in that metal's own oxide, were 92% (0.23 eV) off in r²SCAN, which misses that bar, though the sources themselves scatter by 0.1 to 0.3 eV. The shifts of metal–metal bonds in GaSe and InSe had the right sign and were 33% too small, but are too few for a test. No shift at a vacancy or a hydride was checked.", "series": "XPS shifts: single H atoms in oxygen vacancies in amorphous Ga–Zn oxide (Ga:Zn = 5:1)", "cell": {"name": "cell 3, site 145", "atoms_with_no_defect": "Ga60 Zn12 O102", "side_Å": 12.83, "film's_density_g/cm³": 5.2}, "charge": "−1", "hydrogen_is": "H on metal", "metals_about_the_vacant_site_in_the_perfect_film": "Ga3", "atoms_within_4_Å_of_the_defect_or_described_below,_by_their_numbers_in_this_cell,_xyz_in_Å": "the vacant site: 2.42 1.20 0.98; H 173: 0.00 0.00 0.00; Ga 3: 1.59 1.62 2.10; Ga 59: 1.59 0.36 -0.13; Ga 10: 4.16 2.09 0.32; Zn 63: -1.55 0.97 1.21; O 109: 4.11 2.70 2.11; O 82: -1.60 -0.95 1.74; O 114: 4.36 0.56 -0.60; O 152: 2.13 -1.52 -0.42; O 94: 1.64 1.12 -1.83; O 163: -1.70 2.09 -0.32; O 121: 1.32 3.49 1.96; O 76: 2.56 1.05 3.70; Zn 62: -1.76 0.89 -1.90; O 95: 3.11 3.40 -0.56; O 119: -0.53 -2.74 -0.14; Ga 15: 1.06 -2.50 0.75; O 164: -0.14 1.06 2.65; Ga 6: -2.26 -1.89 0.05; O 87: -2.89 -0.39 -0.87; O 166: -0.73 -0.54 -2.91; Ga 41: 4.37 1.38 3.41; O 142: 1.25 -1.69 2.40; O 72: 5.10 0.15 2.38; Ga 26: -0.10 -0.75 3.19; Ga 35: 0.91 0.22 -3.28; Ga 36: 1.90 4.59 0.43; Zn 71: 1.26 3.04 -2.05; Ga 12: 5.19 -1.04 -0.48; O 138: 5.91 2.83 0.12; O 135: 0.33 4.13 -0.65", "about_this_form": ["Its H is bonded as at charge +1, and metals nearby trap the two further electrons. Except in Ga-rich films with no In, such forms nearly always lie over their site's form at +1 in HSE06, even with the Fermi level at the conduction edge."], "atoms": [{"line": "O 1s of atom 114", "is": "the most changed O within 4 Å", "neighbours_(and_how_many_O_each_metal_has)": "Ga at 1.80 Å (4 O), Ga at 1.80 Å (4 O)", "from_the_defect_Å": 2.58, "in_the_perfect_film": "Ga at 1.86 Å (4 O), Ga at 1.90 Å (4 O), Ga at 1.97 Å (5 O)", "moved_from_there_Å": 0.13, "initial-state_shift_in_r²SCAN_eV": -0.61, "of_which_the_change_from_the_perfect_film_eV": -0.97, "shift_with_the_hole_eV": {"r²SCAN": -0.73, "LAK": -0.72, "HSE06": -0.76}}, {"line": "Ga 2p of atom 59", "is": "a metal with a share of the trapped electrons", "neighbours": "O at 1.86 and 1.98 Å; H at 1.63 Å; nearest metal Ga at 2.56 Å", "from_the_defect_Å": 1.62, "in_the_perfect_film": "O at 1.80, 1.82, 1.85 and 1.90 Å; nearest metal Ga at 2.72 Å", "moved_from_there_Å": 0.94, "s_electrons_gained_in_r²SCAN": 0.1, "initial-state_shift_in_r²SCAN_eV": -0.03, "of_which_the_change_from_the_perfect_film_eV": -0.26, "shift_with_the_hole_eV": {"r²SCAN": -0.59, "LAK": -0.62, "HSE06": -0.63}}, {"line": "Ga 2p of atom 3", "is": "a metal with a share of the trapped electrons", "neighbours": "O at 1.90, 1.90 and 1.95 Å; nearest metal Ga at 2.56 Å", "from_the_defect_Å": 1.46, "in_the_perfect_film": "O at 1.83, 1.84, 1.84 and 1.88 Å; nearest metal Ga at 3.05 Å", "moved_from_there_Å": 0.39, "s_electrons_gained_in_r²SCAN": 0.09, "initial-state_shift_in_r²SCAN_eV": 0.07, "of_which_the_change_from_the_perfect_film_eV": 0.08, "shift_with_the_hole_eV": {"r²SCAN": -0.38, "LAK": -0.37, "HSE06": -0.41}}], "other_atoms_within_4_Å": {"columns": "the atom (and its neighbours), its distance from the defect in Å, its initial-state shift in r²SCAN, and the change in that from the perfect film, in eV", "rows": ["Ga 10 (4 O, was 5 O) 2.06 0.26 -0.09", "Zn 63 (4 O and 1 H, was 5 O) 2.20 0.11 0.23", "O 109 (Ga3) 2.53 0.44 0.11", "O 82 (Ga3Zn) 2.55 -0.27 -0.09", "O 152 (Ga3) 2.65 0.36 -0.58", "O 94 (Ga2Zn) 2.70 -0.45 -0.49", "O 163 (GaZn2) 2.72 -0.46 -0.01", "O 121 (Ga3) 2.73 -0.15 -0.17", "O 76 (Ga3) 2.73 0.04 -0.19", "Zn 62 (4 O) 2.74 0.04 0.05", "O 95 (Ga3Zn, was Ga3) 2.77 0.39 0.11", "O 119 (Ga3) 2.80 0.23 -0.11", "Ga 15 (4 O) 2.82 0.20 -0.21", "O 164 (Ga2Zn2) 2.85 -0.13 -0.07", "Ga 6 (5 O) 2.95 -0.14 -0.01", "O 87 (Ga2Zn) 3.04 -0.15 0.12", "O 166 (Ga2Zn) 3.04 -0.03 0.00", "Ga 41 (4 O) 3.12 -0.44 -0.10", "O 142 (Ga2Zn) 3.19 -0.20 -0.10", "O 72 (Ga2) 3.20 -0.80 -0.19", "Ga 26 (5 O) 3.28 -0.08 -0.03", "Ga 35 (4 O) 3.41 -0.07 -0.13", "Ga 36 (5 O) 3.47 -0.23 -0.04", "Zn 71 (5 O, was 4 O) 3.73 -0.26 -0.16", "Ga 12 (4 O) 3.84 -0.29 -0.42", "O 138 (Ga3) 3.94 0.48 -0.26", "O 135 (Ga2Zn2) 3.95 0.05 -0.06"]}, "initial-state_shifts_in_r²SCAN_of_the_cell's_101_O": {"mean_change_from_the_perfect_film_of_the_17_within_4_Å_eV": -0.17, "greatest_eV": {"here": 0.9, "at_the_same_sites_in_the_perfect_film": 0.97}, "number_over_+0.8_eV": {"here": 2, "at_the_same_sites_in_the_perfect_film": 2}}, "rough_addition_to_the_shifts_beside_the_defect_if_it_were_alone,_with_no_background_or_free_carriers,_as_a_point_charge_in_the_film's_calculated_static_permittivity_eV": -0.24, "mean_seconds_for_one_hole_on_16_vCPUs,_with_the_last_two_starting_from_r²SCAN's_orbitals": {"the start in PBEsol": 245, "r²SCAN": 339, "LAK": 335, "HSE06": 2759}, "run_times": ["r²SCAN ground state, with core levels and field gradients, in VASP, 2 runs (174 atoms): 633 to 1,166 s each on 16 vCPUs (AMD EPYC, Intel Xeon).", "single points with a core hole in r²SCAN, then LAK, then HSE06, in VASP, 3 runs (174 atoms): 3,030 to 4,160 s each on 16 vCPUs (AMD EPYC, Intel Xeon).", "LAK ground state, with core levels and field gradients, in VASP (174 atoms): 677 s on 16 vCPUs (AMD EPYC).", "HSE06 ground state, with core levels and field gradients, in VASP (174 atoms): 2,476 s on 16 vCPUs (AMD EPYC)."]}